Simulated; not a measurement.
{"formula": "ScZrGe", "space_group": "P4/nmm", "property": "plasma frequency and Fermi velocity", "method": {"name": "r²SCAN", "program": "The DFT code and BoltzTraP2 26.3.1", "known_error": "In our tests on 28 metals, its plasma frequencies missed the measured ones by 13% in the median and were mostly too high, most of all in the magnets Fe and FeSn, at 1.7 and 2.6 times the measured."}, "notes": ["BoltzTraP2 interpolated the bands from 400 irreducible k-points. The sums over the Fermi surface are at 300 K, without spin–orbit coupling. The plasma frequency is Drude's, unscreened. All electrons are taken to have one mean free path λ, which isn't calculated. Correlations that make electrons heavier are left out."], "structure": {"origin_choice": 2, "cell": {"a": 4.071, "c": 7.548}, "sites": [["Sc", "2c", 0.25, 0.25, 0.3488], ["Zr", "2a", 0.75, 0.25, 0], ["Ge", "2c", 0.25, 0.25, 0.7217]], "relaxed_in": "r²SCAN", "starting_structure": "a calculated one from the Alexandria database"}, "values": {"plasma_frequency_eV": 3.02, "rms_fermi_velocity_1e5_m_per_s": 3.57, "resistivity_times_mean_free_path_1e-16_ohm_m2": 20.6, "lowest_plasma_frequency_eV": 1.9, "highest_plasma_frequency_eV": 3.45, "resistivity_times_mean_free_path_along_best_axis_1e-16_ohm_m2": 16.5, "resistivity_times_mean_free_path_along_worst_axis_1e-16_ohm_m2": 41.7}, "ground_state": {"method": "r²SCAN", "program": "dft", "energy_above_hull_meV_per_atom": 64, "magnetic_order": "none"}, "notes_on_the_results": {"notes": ["The plasma frequency is 3.45 eV in the ab plane and 1.90 along c, with a root mean square of 3.02. On their own k-mesh, these sums have 0.57 states per eV and atom at the Fermi level.", "The resistivity times λ is 16.5 × 10⁻¹⁶ Ω m² in the ab plane and 41.7 along c, with a harmonic mean of 20.6."]}, "run_times": {"this_property": ["r²SCAN single point with band energies, 2 runs (6 atoms, 384 k-points): 10 s (bands at 72 k-points) and 13 s (bands at 160 k-points) on 4 vCPUs (AMD EPYC).", "r²SCAN single point with band energies, 3 runs (6 atoms, 384 k-points): from 7 s to 9 s (both of those: bands at 320 k-points) on 16 vCPUs, summing to 24 s.", "BoltzTraP2, band interpolation and Boltzmann transport, 3 runs (6 atoms, 6 bands): from 3 s (72 irreducible k-points) to 4 s (400 irreducible k-points) on 4 vCPUs (AMD EPYC), summing to 10 s.", "Together these used 8.6 vCPU-minutes."]}}